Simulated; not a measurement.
{"formula": "MgBeS2", "space_group": "I-42d", "property": "point defect", "of": {"defect": "Tm on Mg's site"}, "method": {"name": "r²SCAN supercell at one k-point, searched from several starting structures in PBEsol, corrected for its size, and set against HSE06's band edges, with the 4f electrons of Tm held in the core, as many as Tm³⁺ has", "program": "VASP 6.6.1, with our DFT code for the band edges and the permittivity, and pydefect 0.10.1 for the correction", "known_error": "This sort of defect wasn't checked systematically, but donors' levels deeper than 0.1 eV were 0.4 eV from measured ones on average, and anion vacancies' 0.6 eV; any level at which the 4f shell of Tm gains or loses an electron is missing, and so is any charge that needs one; formation energies were 0.5 eV off for Schottky and Frenkel pairs, nearly all in halides, and a like calculation of neutral oxygen vacancies was 0.8 eV off."}, "notes": ["Charges from +1 to −3 were calculated, in a supercell of 48 atoms whose images lie 9.9 Å apart. There, at one mean-value k-point, away from Γ, VASP relaxed 21 defect structures with PBEsol, and then, with r²SCAN, the best at each charge that the defect held. A relaxation stops, often at its first step in the second functional, once it is predicted to gain under 4 meV more in the first or 8 meV in the second, and that gain is counted. One that runs out of steps may have up to 50 meV left. The size correction (after Kumagai and Oba) uses a static permittivity of 7.1 to 7.4 by axis.", "The 4f electrons of Tm are held in the core, so any band edge, level or trapping that they would bring is left out.", "The remaining notes are on the crystal's structure and ground state.", "The gap in r²SCAN is typically 20 to 30% too narrow, by our tests."], "caution": "Some of these results are doubtful; see the notes after them.", "structure": {"cell": {"a": 5.361, "c": 10.105}, "sites": [["Mg", "4a", 0, 0, 0], ["Be", "4b", 0, 0, 0.5], ["S", "8d", 0.2986, 0.25, 0.125]], "relaxed_in": "r²SCAN", "starting_structure": "a calculated one from the Alexandria database"}, "values": {"host_band_gap_eV": 4.18, "stable_charges": [1, 0], "further_charges_may_be_stable": true, "transition_levels": [{"charges": "+1/0", "above_valence_band_eV": 3.63, "below_conduction_band_eV": 0.55, "kind": "electron localised at the defect"}], "formation_energy_with_fermi_level_at_valence_band_top_eV": {"+1": -1.35, "0": 2.28, "-1": 6.76}, "formation_energy_with_fermi_level_in_mid_gap_eV": 0.74, "growth_for_these_energies": {"favours_the_defect": "most", "chemical_potentials_from_elements_at_0_K_eV": {"Tm": -2.42, "Mg": -0.94}, "in_equilibrium_with": ["the phases into which the crystal would decompose, in its place", "solid BeS from the Materials Project", "solid MgS from the Materials Project", "solid TmBe₁₃ from the Materials Project", "solid Tm₂MgS₄ from the Materials Project"]}, "unpaired_electrons_outside_4f_shells": {"+1": 0, "0": 1}, "capture_of_a_carrier": {"charge_before": 0, "captures": "hole", "zero_phonon_line_eV": 3.63, "relaxation_energy_eV": 0.32, "mean_phonon_energy_meV": 42, "huang_rhys_factor": null, "classical_barrier_to_nonradiative_capture_eV": 8.47, "emission_peak_if_radiative_eV": 3.31, "emission_width_at_300_K_eV": 0.33}}, "ground_state": {"method": "r²SCAN", "program": "our DFT code", "energy_above_hull_meV_per_atom": 63, "magnetic_order": "none"}, "notes_on_the_results": {"notes": ["Aligned by the mean electrostatic potential, HSE06's valence-band top lies 0.44 eV below r²SCAN's, and its conduction-band bottom 0.08 eV above r²SCAN's, whose gap is 3.66 eV with the supercell's settings. Unless it is said below, a deep level stays put while those edges move, so its depth changes by that edge's shift.", "At the level (+1/0) the electron is localised on a single Tm (one with 4 S neighbours). Its energy is taken from the orbital that it fills, in the distorted cell with that orbital empty, since r²SCAN would spread it out, and moves with the conduction-band bottom from r²SCAN to HSE06. It isn't known whether the defect can turn negative, since no starting structure put a second electron into the first one's distortion.", "At a charge of +1, it has 4 S at 2.54 Å, where Mg had 4 S at 2.44 Å. At a charge of 0 the defect has the localised electron. 77% of its orbital is on one Tm. The Tm's 4 bonds to S, of 2.54 Å, lengthen by between 0.02 and 0.08 Å. The Tm moves 0.21 Å relative to those neighbours.", "At a charge of −1 it or the atoms near it can rearrange, but the best such structure that was found misses being stable by 0.30 eV where it comes nearest: it has 4 S at 2.58 to 2.74 Å and 1 Be at 2.73 Å, where Mg had 4 S at 2.44 Å, and lies 0.3 Å off the site, and one Be atom has moved 1.1 Å towards the defect's site.", "These energies put the crystal 63 meV per atom above its competing phases of other formulas, so it is taken as level with them, which narrows the chemical potentials' range or fixes them.", "At a charge of 0 the defect can capture a hole from the valence-band top, which frees 3.63 eV. The atoms then move, by 3.8 amu^½ Å in mass-weighted distance, and give 0.32 eV to phonons, so the emission peaks at 3.31 eV. Of that relaxation, 0.17 eV is the correction for the cell's size, mostly for the ions' polarisation beyond it. The motion and its forces are only those within the cell. By the forces that set off that motion, the phonons' mean energy is 42 meV, and so the Huang–Rhys factor is 7.8. That makes the band 0.27 eV wide at half its height in the cold, and 0.33 eV at 300 K. The two states' parabolas cross 8.5 eV up, which is the classical barrier to capture without light. Any error in HSE06's gap passes into these energies. Stiff modes rule the phonons' mean energy, and far softer ones the atoms' motion, so that Huang–Rhys factor can't be trusted. This isn't the light of a transition within Tm's own d or f shells, which wasn't calculated. In our tests in GaN, this method's emission peaks were 0.15 to 0.9 eV too low.", "With the Fermi level at the valence-band top, the formation energy is 11.75 eV at a charge of −2 and 16.40 eV at −3. By these runs those charges are never stable, and in a larger cell the defect may not keep them.", "With the Fermi level less than 1.35 eV above the valence-band top its energy is below zero, so it would form until it had pushed the Fermi level back. No growth is in equilibrium with so unstable a crystal. Its own atoms' chemical potentials are on average 0.06 eV higher than those that are used, and one element's may be many times that, which would shift the formation energies, but not the levels.", "Only the nearest neighbours are listed, so longer bonds may be left out. HSE06 often makes so wide a gap too narrow, by a few tenths of an eV or, in the widest, by over 2 eV, so levels may lie further from one edge or both than is given, and one just inside the true gap may be missed. The edges' error also passes into the formation energies of charged states, and of those with a shallow or localised carrier."]}, "run_times": {"this_property": ["Our DFT code, r²SCAN single point (8 atoms, 75 k-points): 3 s on 4 vCPUs (Intel Xeon 6975P-C).", "Our DFT code, HSE06 single point (8 atoms, 32 k-points): 5 s on 16 vCPUs (AMD EPYC).", "Our DFT code, r²SCAN single point with band energies (8 atoms, 147 k-points, bands at 4 k-points): 3 s on 4 vCPUs (Intel Xeon 6975P-C).", "Our DFT code, r²SCAN DFPT Γ-point phonons, permittivity and Born charges with their ground state (8 atoms, 75 k-points, further k-points of its own for the field's response): 24 s on 4 vCPUs (AMD EPYC).", "pydefect, finite-size charge corrections, 31 runs: 1 to 3 s each on 4 vCPUs, summing to 66 s.", "Its runs, timed or not, include those on the perfect crystal, and any on an element, but not those behind its hull of competing phases."]}}